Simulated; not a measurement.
{"formula": "Sc6RhAu5", "space_group": "Cmmm", "property": "Mössbauer parameters", "of": {"nucleus": "197Au"}, "method": {"name": "r²SCAN", "program": "dft", "known_error": "Those of linear gold(I) were 11 to 38% too small, and those of square-planar gold(III) up to 1.9 mm/s off, most of all where the measured one is near zero."}, "notes": ["Spin–orbit coupling is left out, which can move the gradients at and beside Au. In our tests it moved some heavy elements' by next to nothing, and Bi's in Bi₂Se₃ by over half.", "The line was fitted to shifts from −1.47 to +2.45 mm/s, so one outside that range may be further off."], "caution": "Some of these results are doubtful; see the notes after them.", "values": {"sites": {"Au1": {"isomer_shift_mm_per_s": null, "quadrupole_splitting_mm_per_s": -0.59, "Vzz_1e21_V_per_m2": -5.48, "asymmetry": 0.32, "Vzz_axis": "along c"}, "Au2": {"isomer_shift_mm_per_s": null, "quadrupole_splitting_mm_per_s": null}, "Au3": {"isomer_shift_mm_per_s": null, "quadrupole_splitting_mm_per_s": null}}}, "structure": {"cell": {"a": 4.753, "b": 14.306, "c": 6.687}, "sites": [["Sc", "4k", 0, 0, 0.2472], ["Sc", "8n", 0, 0.3362, 0.2438], ["Rh", "2b", 0.5, 0, 0], ["Au", "2c", 0.5, 0, 0.5], ["Au", "4i", 0, 0.1578, 0], ["Au", "4j", 0, 0.1712, 0.5]], "relaxed_in": "r²SCAN", "starting_structure": "a calculated one from the Alexandria database"}, "ground_state": {"method": "r²SCAN", "program": "dft", "energy_above_hull_meV_per_atom": 24, "magnetic_order": "none"}, "notes_on_the_results": {"notes": ["The parameters are for atoms at rest. Velocities are for the γ ray of 77.3 keV. The splitting has the sign of eQVzz, for the ground level's tabulated quadrupole moment Q of +547 mb (Stone, IAEA, INDC(NDS)-0833, 2021). A site's number counts its element's sites in the structure's order.", "At Au1 the isomer shift comes out as +5.90 mm/s.", "At Au1, a coarser mesh of k-points changes the quadrupole splitting by 0.09 mm/s.", "At Au2 the isomer shift comes out as +6.05 mm/s.", "At Au2 the quadrupole splitting comes out as 0.47 mm/s in size. That isn't given as a value, since a coarser mesh of k-points changes it by 0.14 mm/s.", "At Au3 the isomer shift comes out as +5.66 mm/s.", "At Au3 the quadrupole splitting comes out as 0.10 mm/s in size. That isn't given as a value, since a coarser mesh of k-points changes it by 0.15 mm/s.", "By Löwdin's projections in the DFT code, Au1's d orbitals hold 9.60 electrons, and dxy + dx²−y² − (dxz + dyz)/2 − dz² is +0.01, with z along the axis of Vzz. These counts move charge from anions to cations, so they compare only between sites with like neighbours, and to about 0.03 electron. A positive imbalance makes Vzz more positive, but uneven p orbitals, which aren't counted, often outweigh it.", "The isomer shift is against a source in Pt, from the density at the nucleus by a straight line that is fitted to the measured shifts of 12 sites. It misses those by nearly a fifth of their range, so the shift isn't given as a value."]}, "run_times": {"this_property": ["r²SCAN single point with electric field gradients (12 atoms, 900 k-points): 1.8 min on 4 vCPUs (Intel Xeon).", "r²SCAN single point with electric field gradients on a coarser k-mesh as a check (12 atoms, 384 k-points): 68 s on 4 vCPUs (Intel Xeon).", "r²SCAN single point (12 atoms, 384 k-points): 54 s on 4 vCPUs (AMD EPYC).", "Together these used 15 vCPU-minutes."]}}